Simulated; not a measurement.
{"formula": "Co2FeGe", "space_group": "P4/mmm", "property": "Bader charges", "method": {"name": "r²SCAN, with Bader's analysis of the density", "program": "our DFT code", "known_error": "In our tests on over 100 crystals, our DFT code's and VASP's mean charges of an element differed by 0.01 e in the median, and by about 0.3 e at most, in perchlorates, where our DFT code's match a calculation with all the electrons."}, "notes": ["A Bader charge is not an oxidation state: in a salt it's usually smaller, and in an alloy it also counts how the atoms share the space.", "Our own script averages the atoms' charges, and gives any maximum of the density on a bond between two like atoms of a non-metal or metalloid to those atoms.", "Electrons between the atoms, as in an electride, count as an atom's unless the density has a maximum there.", "The remaining notes are on the crystal's structure and ground state.", "r²SCAN puts the magnetic metals Cr, Fe and Co too low in energy beside many of their compounds, so one that has been made can seem unstable, most of all where that element is among its competing phases.", "r²SCAN can give a metal moments that are too large, or that the real one lacks, and can choose the wrong order."], "structure": {"cell": {"a": 2.912, "c": 5.563}, "sites": [["Co", "2g", 0, 0, 0.2454], ["Fe", "1c", 0.5, 0.5, 0], ["Ge", "1d", 0.5, 0.5, 0.5]], "relaxed_in": "r²SCAN", "starting_structure": "a calculated one from the Open Quantum Materials Database"}, "values": {"mean_charges_e": {"Co": -0.17, "Fe": 0.38, "Ge": -0.03}, "mean_basin_volumes_Å3": {"Co": 11.5, "Fe": 10.7, "Ge": 13.4}}, "ground_state": {"method": "r²SCAN", "program": "our DFT code", "energy_above_hull_meV_per_atom": 115, "magnetic_order": "ferromagnetic"}, "notes_on_the_results": {"notes": ["The remaining notes are on the crystal's structure and ground state.", "The crystal lies 115 meV per atom above another structure of this formula, one from the Materials Project in space group Fm-3m."]}, "run_times": {"this_property": ["Our DFT code, r²SCAN single point with Bader charges (4 atoms, 4,536 k-points, spin-polarised): 51 s on 4 vCPUs (AMD EPYC)."]}}